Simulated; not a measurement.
{"material": "amorphous C₇₅H₂₅ at 2.711 g/cm³", "family": "covalent amorphous films", "design": {"base": "C", "second": "H", "second_percent": 25, "third": null, "third_percent": 0, "fourth": null, "fourth_percent": 0, "packing": 93}, "nominal_atomic_percent": {"C": 75.0, "H": 25.0}, "method": "One cell of this glass, which learned potentials quenched from the melt and DFT then relaxed. One cell's values scatter about the glass's. Springs hindered gas molecules from forming while it was hot, and where there is Si they also hinder any O from bonding to C or H. The density is an input. So fast a quench leaves far more dangling bonds than a real film has, and the composition may really crystallise or unmix. VASP then calculated the cells in r²SCAN+rVV10 at one k-point, without spin. A cell counts as relaxed if no force is over 0.15 eV/Å. A learned potential proposes how the ions follow a strain or a field, and directions in which it slides are pinned. That can leave one cell's modulus a fifth too high. The moduli are Voigt's averages, an upper bound. Neighbours are counted within 0.4 Å of the sum of their covalent radii but not across four-membered rings, and their means are over the atoms other than hydrogen. The mean bond length averages each kind of bond's median, and leaves out bonds to hydrogen. The formation energy is from the elements' crystals and molecules, whose runs had their own cutoff and k-meshes, with no correction. The electrons' responses are plain r²SCAN's. The spectrum is of independent electrons on a finer mesh, with the empty bands raised by HSE06's shift. The index is at 633 nm, from ε∞ in a finite field, with that spectrum's dispersion. A defect's absorption can pull a cell's index below √ε∞.", "check_against_measurements": {"summary": "Against measurements on deposited films, at their measured densities, this method's mean error, and its root-mean-square error in a change, were: Young's modulus 15% high and 31% (9 cases, and 4 with no value); index 31% high and 76% (10 cases, and 7 with no value); dielectric constant κ 4% low and 23% (13 cases, and 1 with no value). Over amorphous materials of all sorts, they were 1% high and 2% for 50 bond lengths, and 1% high and 13% for 53 coordination numbers. The index did no better than predicting no change. No formation energy or thermal conductivity was compared.", "properties": {"Young's modulus": {"bar": "missed, with an error in a change of 31%, against a bar of 22% and 143% for predicting no change", "least_change_taken_as_resolved": "37%"}, "dielectric constant κ": {"bar": "missed, with an error in a change of 23%, against a bar of 15% and 40% for predicting no change", "least_change_taken_as_resolved": "27%"}, "mean bond length": {"bar": "missed, with an error in a change of 2.7% among films, against a bar of 2% and 22% for predicting no change", "least_change_taken_as_resolved": "4%"}, "mean coordination number": {"bar": "missed, with an error in a change of 13% (15% among films), against a bar of 10% and 69% for predicting no change", "least_change_taken_as_resolved": "17%"}}, "failed": {"refractive index": "an error in a change of 76%, against a bar of 3.5% and 18% for predicting no change"}}, "atoms_in_the_cell": {"C": 90, "H": 30}, "density_g_per_cm3": 2.711, "youngs_modulus_gpa": 481.453, "mean_coordination": 3.667, "mean_bond_length_angstrom": 1.513, "formation_energy_ev_per_atom": 0.373, "pressure_gpa": 16.23, "bulk_modulus_gpa": 291.01, "shear_modulus_gpa": 196.63, "hse06_gap_between_levels_at_gamma_ev": 0.331, "failures": ["It gave no response to a field. Its gap in r²SCAN is under 0.25 eV, which is too narrow for a finite field."], "structure_from_the_learned_potential": {"cubic_cell_side_angstrom": 8.796, "positions_angstrom": {"C": [[7.53, 2.268, 7.531], [2.726, 1.277, 8.408], [3.828, 2.021, 6.21], [5.181, 5.446, 5.588], [7.392, 6.135, 6.1], [6.853, 7.497, 6.324], [0.398, 4.43, 4.944], [3.702, 4.659, 7.149], [4.528, 6.785, 5.536], [5.497, 6.084, 1.124], [1.819, 7.119, 3.974], [4.27, 8.22, 1.276], [8.009, 2.332, 0.15], [5.951, 2.476, 4.836], [5.073, 1.955, 8.408], [3.1, 6.863, 6.166], [5.367, 0.491, 8.132], [4.067, 6.765, 3.075], [4.554, 7.538, 4.248], [4.746, 7.108, 1.836], [8.087, 0.826, 6.964], [3.766, 8.756, 4.516], [0.704, 2.38, 0.203], [6.045, 2.656, 2.152], [8.197, 3.459, 6.902], [7.965, 0.912, 5.463], [6.543, 4.642, 4.027], [0.72, 8.272, 8.534], [6.223, 5.149, 1.834], [3.138, 0.228, 1.957], [2.682, 5.229, 0.871], [8.441, 6.836, 1.814], [3.908, 0.511, 5.96], [0.722, 0.545, 7.405], [6.817, 5.538, 3.037], [4.852, 2.228, 1.191], [0.659, 8.04, 3.573], [7.588, 0.97, 0.812], [2.55, 6.771, 2.737], [4.371, 8.289, 8.615], [8.714, 5.921, 6.827], [2.114, 7.846, 1.728], [7.672, 3.687, 0.722], [3.013, 8.601, 8.145], [5.681, 3.361, 3.644], [2.778, 2.564, 5.258], [5.552, 6.063, 8.584], [5.373, 7.521, 6.546], [2.42, 6.212, 8.549], [1.969, 6.385, 5.232], [3.383, 2.737, 1.455], [8.191, 7.487, 4.124], [7.307, 8.39, 4.995], [8.307, 6.254, 0.491], [8.568, 7.171, 8.069], [3.107, 3.159, 2.88], [2.863, 8.377, 6.658], [8.219, 4.885, 0.112], [5.192, 2.89, 6.101], [0.807, 4.002, 3.738], [1.482, 8.763, 6.271], [2.609, 1.422, 1.135], [2.301, 5.447, 2.152], [1.407, 1.745, 7.869], [4.297, 3.905, 3.356], [1.101, 1.508, 1.319], [6.922, 1.346, 2.143], [3.06, 3.899, 0.525], [4.644, 4.34, 6.173], [6.606, 5.28, 5.345], [0.905, 5.567, 5.698], [5.207, 0.191, 6.617], [8.267, 3.455, 5.563], [3.433, 6.111, 7.442], [7.49, 8.219, 7.511], [1.876, 4.18, 2.771], [0.6, 7.996, 2.062], [6.629, 3.824, 1.502], [7.487, 2.306, 4.932], [3.706, 2.213, 7.749], [3.61, 0.856, 3.375], [7.697, 6.657, 2.972], [0.225, 0.27, 1.049], [2.084, 7.685, 0.152], [8.476, 4.668, 7.578], [3.381, 3.637, 8.029], [6.014, 2.705, 7.479], [2.766, 2.037, 3.802], [6.713, 8.787, 8.703], [4.763, 6.977, 7.858]], "H": [[4.32, 5.774, 3.335], [1.732, 1.752, 3.643], [2.715, 8.197, 4.453], [0.201, 3.185, 3.387], [3.963, 4.514, 4.172], [6.074, 3.717, 7.851], [4.595, 1.235, 3.144], [4.818, 1.194, 1.485], [6.453, 8.695, 4.426], [6.158, 5.356, 8.055], [6.314, 0.512, 2.494], [5.596, 1.489, 4.576], [8.526, 6.707, 4.825], [2.776, 3.645, 5.234], [1.517, 2.473, 7.09], [7.749, 1.404, 2.825], [1.543, 5.743, 8.119], [6.507, 7.984, 0.601], [0.793, 1.882, 2.286], [1.572, 0.673, 5.47], [0.882, 0.25, 3.893], [0.155, 0.949, 5.057], [5.573, 7.716, 3.964], [0.921, 7.918, 5.914], [7.78, 2.327, 3.905], [4.51, 4.552, 2.505], [1.066, 3.392, 0.297], [1.368, 3.736, 1.925], [5.98, 0.698, 6.09], [1.789, 2.36, 5.626]]}}, "structure_relaxed_by_dft": {"cubic_cell_side_angstrom": 8.796, "positions_angstrom": {"C": [[7.538, 2.274, 7.53], [2.731, 1.283, 8.411], [3.839, 2.03, 6.211], [5.17, 5.461, 5.555], [7.386, 6.154, 6.13], [6.851, 7.513, 6.33], [0.386, 4.442, 4.924], [3.712, 4.663, 7.124], [4.53, 6.806, 5.539], [5.508, 6.076, 1.142], [1.751, 6.958, 3.925], [4.286, 8.218, 1.281], [8.012, 2.337, 0.158], [5.956, 2.468, 4.831], [5.078, 1.957, 8.397], [3.125, 6.88, 6.166], [5.377, 0.5, 8.13], [4.068, 6.758, 3.084], [4.551, 7.547, 4.247], [4.754, 7.104, 1.85], [8.096, 0.836, 6.964], [3.752, 8.768, 4.519], [0.706, 2.385, 0.213], [6.03, 2.651, 2.156], [8.215, 3.463, 6.89], [7.973, 0.922, 5.455], [6.512, 4.649, 4.069], [0.733, 8.282, 8.528], [6.229, 5.139, 1.869], [3.142, 0.224, 1.959], [2.679, 5.224, 0.842], [8.419, 6.842, 1.787], [3.934, 0.532, 5.967], [0.735, 0.56, 7.398], [6.831, 5.53, 3.056], [4.849, 2.222, 1.185], [0.646, 7.976, 3.564], [7.591, 0.977, 0.814], [2.56, 6.752, 2.725], [4.387, 8.29, 8.623], [8.708, 5.931, 6.822], [2.116, 7.841, 1.725], [7.678, 3.686, 0.743], [3.024, 8.608, 8.149], [5.654, 3.35, 3.65], [2.768, 2.559, 5.257], [5.56, 6.049, 8.594], [5.385, 7.532, 6.554], [2.42, 6.22, 8.536], [1.977, 6.367, 5.219], [3.379, 2.732, 1.445], [8.155, 7.495, 4.111], [7.3, 8.408, 4.994], [8.315, 6.262, 0.48], [8.579, 7.183, 8.055], [3.075, 3.149, 2.868], [2.884, 8.398, 6.659], [8.194, 4.888, 0.101], [5.195, 2.889, 6.095], [0.828, 3.981, 3.743], [1.496, 8.772, 6.275], [2.609, 1.421, 1.133], [2.309, 5.428, 2.125], [1.414, 1.76, 7.876], [4.261, 3.887, 3.365], [1.102, 1.509, 1.324], [6.913, 1.34, 2.144], [3.066, 3.899, 0.504], [4.63, 4.338, 6.143], [6.581, 5.322, 5.372], [0.901, 5.591, 5.699], [5.225, 0.207, 6.622], [8.281, 3.449, 5.552], [3.445, 6.126, 7.437], [7.496, 8.24, 7.519], [1.863, 4.16, 2.744], [0.59, 7.991, 2.052], [6.639, 3.809, 1.529], [7.498, 2.315, 4.92], [3.718, 2.219, 7.748], [3.614, 0.863, 3.358], [7.666, 6.67, 2.958], [0.229, 0.271, 1.047], [2.093, 7.687, 0.144], [8.482, 4.67, 7.578], [3.39, 3.639, 8.012], [6.024, 2.714, 7.473], [2.744, 2.026, 3.795], [6.723, 0.008, 8.707], [4.771, 6.982, 7.863]], "H": [[4.334, 5.776, 3.362], [1.717, 1.709, 3.654], [2.747, 8.351, 4.552], [0.268, 3.11, 3.442], [3.918, 4.482, 4.191], [6.092, 3.72, 7.861], [4.593, 1.258, 3.127], [4.808, 1.185, 1.46], [6.43, 8.729, 4.454], [6.141, 5.323, 8.06], [6.29, 0.503, 2.476], [5.604, 1.474, 4.577], [8.477, 6.736, 4.805], [2.755, 3.64, 5.23], [1.524, 2.507, 7.11], [7.738, 1.375, 2.838], [1.534, 5.775, 8.089], [6.516, 8.008, 0.618], [0.79, 1.871, 2.296], [1.573, 0.668, 5.463], [0.957, 0.153, 3.924], [0.16, 0.939, 5.029], [5.569, 7.734, 3.958], [0.945, 7.916, 5.913], [7.787, 2.334, 3.89], [4.462, 4.542, 2.523], [1.05, 3.402, 0.305], [1.32, 3.731, 1.911], [6.002, 0.718, 6.104], [1.784, 2.341, 5.633]]}}, "run_times": ["melt and quenches on learned NEPs in LAMMPS, and an anneal on PET-MAD-S 1.6, 6 runs (120 atoms): 4,500 to 7,175 s each on 4 vCPUs (AMD EPYC, Intel Xeon).", "r²SCAN+rVV10 relaxation in VASP, 5 runs (120 atoms): 324 to 804 s each on 16 vCPUs (AMD EPYC, Intel Xeon).", "a step, with no result, 3 runs: 55 to 69 s each on 16 vCPUs (AMD EPYC).", "r²SCAN+rVV10 elastic constants in VASP, 5 runs (120 atoms): 614 to 943 s each on 16 vCPUs (AMD EPYC).", "HSE06 levels in VASP, 3 runs (120 atoms): 57 to 391 s each on 16 vCPUs (AMD EPYC, Intel Xeon).", "r²SCAN optical spectrum in VASP, 3 runs (120 atoms): 370 to 728 s each on 16 vCPUs (AMD EPYC)."]}